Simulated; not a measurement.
{"formula": "NiRh3Ir12", "space_group": "P4/mmm", "property": "magnetic ground state among collinear orders", "method": {"name": "r²SCAN", "program": "dft", "known_error": "On metals of V to Ni other than oxides and halides in our tests, it told rightly whether a magnet has a net moment or is an antiferromagnet in 82 of 96, made strong magnets' net moments 14% too large on average, and gave moments to 13 of 22 that have no magnetic order. Its competing phases and elements may have used any of our builds. Put on one zero, their energies agreed within 0.13 meV per atom in nine of ten, but about one magnetic run in fifty ended in another state."}, "notes": ["The moments are spins alone, and a site's is that within a sphere whose radius is about 0.4 of its atom's shortest bond.", "A label such as Ir1 counts that element's sites, in the structure's order.", "The values with spin–orbit coupling rest on a further run, with no atom moved and the spins started along c. All the others leave it out.", "The polarisation is averaged over about 0.1 eV.", "Moments that are too large can reverse the polarisation's sign, as they do in iron.", "In our tests r²SCAN made most magnetic metals' net moments too large, a few by over half. A weak moment can be several times too large, and even a large one may not be real."], "caution": "Some of these results are doubtful; see the notes after them.", "values": {"magnetic_order": "ferromagnetic", "kind_of_order_is_decided_in_this_method": false, "net_moment_μB_per_formula_unit": 2.02, "magnetisation_T": 0.11, "site_moments_μB": {"Ni": 0.88, "Ir1": 0.39, "Ir2": -0.03, "Ir3": 0.07, "Ir4": 0.21, "Ir5": -0.04}, "spin_polarisation_at_fermi_level_percent": 2, "with_spin_orbit": {"sizes_of_spin_moments_μB": {"Ni": 0.79, "Ir": {"from": 0.01, "to": 0.35}}, "net_spin_moment_μB_per_formula_unit": 1.86}, "without_it_on_the_same_k_points": {"sizes_of_spin_moments_μB": {"Ni": 0.88, "Ir": {"from": 0.01, "to": 0.41}}, "net_spin_moment_μB_per_formula_unit": 2.3}, "list_of_orders": [{"order": "parallel spins", "energy_meV_per_magnetic_atom": 0}, {"order": "spins opposed in none of the Ni–Ni pairs at 3.82 Å and all at 15.25 Å", "energy_meV_per_magnetic_atom": 7.5}, {"order": "spins opposed in all of the Ni–Ni pairs at 3.82 Å and none at 15.25 Å (no moment on Ir)", "energy_meV_per_magnetic_atom": 28}, {"order": "spins opposed in all of the Ni–Ni pairs at 3.82 Å and all at 15.25 Å (no moment on Ir)", "energy_meV_per_magnetic_atom": 40}]}, "structure": {"cell": {"a": 3.824, "c": 15.249}, "sites": [["Ni", "1a", 0, 0, 0], ["Rh", "1b", 0, 0, 0.5], ["Rh", "2g", 0, 0, 0.248], ["Ir", "1c", 0.5, 0.5, 0], ["Ir", "1d", 0.5, 0.5, 0.5], ["Ir", "2h", 0.5, 0.5, 0.2487], ["Ir", "4i", 0, 0.5, 0.1228], ["Ir", "4i", 0, 0.5, 0.3739]], "relaxed_in": "r²SCAN", "starting_structure": "a calculated one from the Alexandria database"}, "ground_state": {"method": "r²SCAN", "program": "dft", "energy_above_hull_meV_per_atom": 33}, "notes_on_the_results": {"notes": ["By their coarse meshes of k-points, the list's energies can be several meV off.", "The magnetic order is undecided, since the lowest states are too close to rank with confidence. One of them has opposed spins and no net moment, and the values are for another.", "This is the lowest state found from 11 collinear starts. The list's distances and energies, per Ni, are from rougher runs with fewer k-points, on the structure relaxed from parallel spins. With the full k-points, and relaxed only where that promised a gain, the best other state lies 1.4 meV per Ni higher. The list leaves out further states, from +64 up."]}}